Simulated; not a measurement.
{"formula": "K2NaTlO3", "space_group": "P2_1/c", "property": "orbital make-up of the electronic states", "method": {"name": "r²SCAN, with Löwdin's projections of the states", "program": "our DFT code", "known_error": "In our tests on 61 crystals, our DFT code and VASP agreed within 0.05 eV on a centre and 1 point on a share nine times in ten, but another choice of orbitals often changes a share by 10 to 60% of itself, and typically moves a centre by 0.1 eV, or by 0.3 for an early metal's d and 0.7 for a metal's p."}, "notes": ["Our DFT code projects the states on free atoms' orbitals, made orthogonal by Löwdin's method, and our own script averages over energy, so counts and shares are approximate.", "A shell's centre is the mean energy of the middle 80% of its filled states, over all its element's atoms, and its marks are the means around their 10% and 90% points. Its count includes its share of the bonds, so a formally empty shell has one too.", "What a shell has below the lowest energy that is counted, as in the 2s bands of N, O and F, is left out, so its count can be short.", "Energies are from the valence-band top, and states are counted down to −12 eV, or −17 for K 3p and Tl 6s. A shell may have gaps between its marks, so its centre is a mean and needn't be a level. Weight in a distant band can pull a mark far out, and the centre too.", "The shares of the highest filled and the lowest empty state are means over any states that are degenerate with them. Those within 0.3 eV can differ, since a flatter band nearby can outweigh that state.", "These states are calculated without spin–orbit coupling, which would split Tl 6p.", "The remaining notes are on the crystal's structure and ground state.", "The gap in r²SCAN is typically 20 to 30% too narrow, by our tests."], "caution": "Some of these results are doubtful; see the notes after them.", "structure": {"cell": {"a": 6.304, "b": 6.947, "c": 12.024, "beta": 96.18}, "sites": [["K", "4e", 0.0709, 0.1423, 0.1395], ["K", "4e", 0.4252, 0.6647, 0.8589], ["Na", "4e", 0.3602, 0.1236, 0.9126], ["Tl", "4e", 0.1443, 0.6296, 0.0928], ["O", "4e", 0.2022, 0.1016, 0.4648], ["O", "4e", 0.2415, 0.0063, 0.7454], ["O", "4e", 0.2778, 0.6191, 0.5312]], "relaxed_in": "r²SCAN", "starting_structure": "a calculated one from the Materials Project"}, "values": {"filled_shells": {"K 3p": {"electrons_per_atom": 6.0, "centre_eV": -12.49, "lower_mark_eV": -12.8, "upper_mark_eV": -12.2}, "Tl 6s": {"electrons_per_atom": 1.0, "centre_eV": -5.08, "lower_mark_eV": -13.3, "upper_mark_eV": -4.4}, "Tl 6p": {"electrons_per_atom": 0.8, "centre_eV": -1.7, "lower_mark_eV": -3.3, "upper_mark_eV": -1.1}, "O 2p": {"electrons_per_atom": 5.1, "centre_eV": -0.84, "lower_mark_eV": -2.9, "upper_mark_eV": -0.2}}, "shares_within_0.3_eV_of_the_valence_band_top_percent": {"O 2p": 94, "the rest": 6}, "shares_within_0.3_eV_of_the_conduction_band_bottom_percent": {"O 2p": 32, "Tl 6s": 12, "Tl 6p": 1, "the rest": 56}, "shares_of_the_highest_filled_state_percent": {"O 2p": 95, "the rest": 5}, "shares_of_the_lowest_empty_state_percent": {"O 2p": 28, "Tl 6s": 11, "the rest": 62}}, "ground_state": {"method": "r²SCAN", "program": "our DFT code", "energy_above_hull_meV_per_atom": 1, "magnetic_order": "none"}, "notes_on_the_results": {"notes": ["The highest energy at which K 3p holds most of the states is −12.16 eV, and the next band begins 2.15 eV above that.", "The rest of the states lies in shells that aren't named, such as most elements' outer s, or in no orbital, as between the atoms. At the conduction-band bottom it is so large that the named shells are a poor description. Most metals' empty p shells aren't projected on, so their neighbours' counts and shares take in part of that weight."]}, "run_times": {"this_property": ["Our DFT code, r²SCAN single point with density of states (28 atoms, 48 k-points, 360-point k-mesh for the density of states): 66 s on 16 vCPUs (AMD EPYC)."]}}